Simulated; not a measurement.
{"formula": "(HBr)2(Se2Br2)", "space_group": "P1", "property": "effective masses", "method": {"name": "r²SCAN+rVV10 without spin–orbit coupling or phonons, as the bare bands' conductivity masses, averaged over each edge's carriers at 300 K", "program": "The DFT code and BoltzTraP2 26.3.1", "known_error": "We have no test on crystals of molecules, whose masses depend strongly on the functional, and whose real carriers often hop as small polarons."}, "notes": ["A carrier's mass is the harmonic mean over directions.", "The distance to the next band is the least at one k-point, among the states within 0.1 eV of the edge.", "Values are capped at 50 mₑ. A heavier mass is only rough, and the interpolation's noise can make it far too light.", "Coordinates of k are in the reciprocal axes of the conventional cell."], "caution": "The crystal's structure or ground state is in some doubt; see the notes after the results.", "structure": {"cell": {"a": 3.943, "b": 6.884, "c": 8.857, "alpha": 89.83, "beta": 104.92, "gamma": 103.53}, "sites": [["H", "1a", 0, 0, 0], ["H", "1a", 0.45, 0.2505, 0.9012], ["Se", "1a", 0.3667, 0.7579, 0.3001], ["Se", "1a", 0.8952, 0.5024, 0.3245], ["Br", "1a", 0.0318, 0.9544, 0.8457], ["Br", "1a", 0.7261, 0.4372, 0.9473], ["Br", "1a", 0.9487, 0.4793, 0.5946], ["Br", "1a", 1.1277, 0.0635, 0.2797]], "relaxed_in": "r²SCAN+rVV10", "starting_structure": "a calculated one from the Alexandria database"}, "values": {"electron_mass_mₑ": 0.76, "electron_masses_by_direction_mₑ": {"at 14° from [1−10]": 0.31, "at 17° from [110]": 1.3, "normal to the ab plane": "over 50"}, "electron_density_of_states_mass_mₑ": 2.9, "effective_density_of_conduction_states_at_300_K_per_cm3": 1.2e+20, "conduction_bottom_at": "near k = (−0.09, 0.2, 0.48)", "distance_to_the_next_conduction_band_eV": 0.83, "hole_mass_mₑ": 1.0, "hole_masses_by_direction_mₑ": {"along [1−10]": 0.43, "at 29° from the normal to the bc plane": 1.8, "at 3° from the normal to the ab plane": 12}, "hole_density_of_states_mass_mₑ": 2.9, "effective_density_of_valence_states_at_300_K_per_cm3": 1.2e+20, "valence_top_at": "near k = (−0.14, 0.18, 0.21)", "distance_to_the_next_valence_band_eV": 0.19}, "ground_state": {"method": "r²SCAN+rVV10", "program": "dft", "energy_above_hull_meV_per_atom": 28, "magnetic_order": "none"}, "notes_on_the_results": {"notes": ["Electrons, whose edge lies at a point near k = (−0.09, 0.2, 0.48): 0.31 mₑ at 14° from [1−10], 1.30 at 17° from [110] and 92 normal to the ab plane, with a harmonic mean of 0.76. Their density-of-states mass, with all bands and valleys, is 2.87 mₑ. At the edge's own wavevector, the next band lies 0.98 eV higher. Among the states within 0.1 eV of the edge, that vertical distance falls to about 0.83 eV.", "The remaining notes are on the crystal's structure and ground state.", "The crystal's relaxation moved far from the starting structure.", "In our tests on crystals of molecules, so narrow a gap in r²SCAN+rVV10 was typically 25 to 40% narrower than HSE06's, which may itself be too narrow."]}, "run_times": {"this_property": ["r²SCAN+rVV10 single point with band energies, 5 runs (8 atoms, 48 k-points): from 8 s (bands at 127 k-points) to 26 s (bands at 320 k-points) on 16 vCPUs (Intel Xeon), summing to 76 s.", "r²SCAN+rVV10 single point with band energies (8 atoms, 48 k-points, bands at 2 k-points): 12 s on 4 vCPUs (Intel Xeon).", "BoltzTraP2, band interpolation and Boltzmann transport (8 atoms, 3 bands, 634 irreducible k-points): 9 s on 4 vCPUs (AMD EPYC).", "Together these used 22 vCPU-minutes."]}}